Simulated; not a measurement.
{"subject": "A step of wet etching: the Si–O bond of Si(NH₂)(OH)₂–OSiH₃, attacked in water by HF₂⁻, with 3 further water molecules", "context": "The cluster is a free molecule that stands for one site of silicon oxynitride, with no lattice to hold it. The etchant is met in buffered and dilute HF. Clusters and etchants are crossed systematically, so this needn't be a workable etch, and one step's rate isn't a film's etch rate.", "cluster_smiles": "N[Si:1](O)(O)[O:2][SiH3]", "etchant_smiles": "[F-:3].F", "numbered_atoms": "1 is the centre, 2 leaves it, and 3 or an atom like it attacks. Protons on N, O, S and halogens are free to move, so the names are of the starting forms.", "total_charge": -1, "method": {"search": "A learned potential (OrbMol-v2), with a correction for the solvent that we fitted to DFT, searched at random for the complexes, intermediates and saddles, with protons passing directly or by way of the other molecules. It kept only paths on which the named etchant breaks the named bond, though a water may bind the centre too, and which leave the cluster's other bonds whole. So an attack by another of the molecules, on another bond or on a capping group may be faster. Most of that search ran on a quicker network that we taught to copy the potential, which then refined the lowest. All structures are closed shells, so no path by way of radicals, or of the solid's own electrons and holes, was searched.", "structures_and_vibrations": "B3LYP-D4 in PySCF, in a C-PCM continuum of water with SMD's radii (but at least 2 Å for metals), then converged the lowest candidates, followed each saddle downhill to both its ends by relaxations in short steps, and gave the vibrations, by differences of its forces. Its basis is def2-SVP on H to F, and def2-TZVP on heavier atoms without the main groups' f functions, with diffuse functions on N, chalcogens and halogens. Every structure, vibration and energy here is from DFT or beyond. ", "energies": "Final energies are single points by PySCF, in the def2-TZVPD basis with density fitting, in SMD's continuum of water at 25 °C, with SMD18's radii for Br and I and at least 2 Å for each metal. Elements past Kr have def2's scalar-relativistic core potentials, and there is no other relativity, no spin–orbit coupling and no counterpoise correction. The second continuum is C-PCM, with 1.2 times the van der Waals radii (1.32 Å for H, and at least 2.4 Å for metals) and no surface tensions. The values in a vacuum are on the same structures. There most ions with two or more negative charges don't bind their last electrons, which only the basis holds in. CCSD(T) is a composite estimate of its basis limit in a vacuum, with ωB97M-V's solvation energy added: Hartree–Fock in quadruple zeta, MP2's correlation extrapolated from triple and quadruple zeta (both by PySCF), and Psi4's DLPNO-CCSD(T) less its local MP2 in triple zeta, with its normal cut-offs, but for a tight one on pairs and looser ones on triples. The bases are jun-cc-pV(n+d)Z for H, B to F and Al to Cl, cc-pwCVnZ for the d block, and aug-cc-pwCVnZ less its highest diffuse shell for the heavier p block, with core potentials from Cu on. The d block's outer cores and the heavier p block's d shells are correlated, and other cores are frozen. On 14 small reactions of ours, the local approximation was 0.014 eV (0.6% of their mean size) from canonical CCSD(T) on average, and at most 0.04 eV (3%), and bound every complex a little too weakly.", "charges_and_bond_orders": "Charges, Wiberg's bond orders (both in intrinsic atomic orbitals) and frontier levels are ωB97M-V's in SMD. Atoms are numbered by their lines in that point's own structure, and angles are in degrees.", "free_energies": "A free energy adds to each method's energy the zero-point and thermal terms of a rigid rotor and harmonic oscillator, with Grimme's free-rotor entropy for soft modes, at 1 mol/L. Each state is the lowest arrangement that was found for it, with no symmetry number or entropy of conformers, so values are for one bond. Changes of conformer and of hydrogen bonds, the moves of protons away from an intermediate's centre or within the reactants' and products' complexes, and a metal's uptake of water are all taken to be fast.", "barriers_and_rates": "The barrier is the largest rise in free energy along the path, from the separate reactants, their complex, or any intermediate that is reached before that rise's top. B3LYP-D4, with estimated thermal terms, judges which minima off the path are so reached. But where such a minimum seemed deep enough to raise the barrier, and its way in lay within about 30 kJ/mol of that top, ωB97M-V at 25 °C settles it for all methods. Every method's barrier is along the path that is lowest by ωB97M-V, which needn't be its own lowest. Rates are Eyring's, with no tunnelling or recrossing. The continuum is that of pure water at 25 °C at every temperature, which is a rough stand-in for a hot or concentrated bath, and its own entropy is counted in the energy. Bringing molecules together costs a gas's entropy here, so a barrier from the separate reactants probably grows too fast with temperature, by roughly 15 kJ/mol in 100 K, and these rates give no reliable activation energy."}, "known_errors": "These calculations missed their check against measurements, in every method. On 31 measured rates of molecules in water, ωB97M-V's barriers are 13 kJ/mol (17%) off on average, which is over a hundredfold in rate. It orders 49 of 53 clearly different pairs of molecules' rates rightly, but its differences are about as far off as the measured ones are large. Against 19 etch rates of Si, Ge and their compounds, each taken as one site's barrier, it's 27 kJ/mol (30%) off, and orders only 16 of 21 clear pairs rightly, so it doesn't predict selectivities. Its 22 activation energies are 30 kJ/mol (51%) too low on average. No molecule tested an oxidation, fluoride's attack on Si, or any bond of Si or Ge but Si–O, and nothing tested HfO₂, ZrO₂, a low-k film or any III–V compound but AlN. For Si–O bonds, ωB97M-V's barriers are 13 kJ/mol (19%) too high on average for four methylsiloxanes with H₃O⁺ and OH⁻, but 30 (30%) too low against six etch rates of silica. In our own tests, three new searches in place of the one, with an earlier and less thorough way of following them up, moved 102 barriers by 4 kJ/mol (6%) on average, 13 of them by over 10, and by at most 26. Converging and vibrating the structures again in a triple-zeta basis on every atom moved 21 smaller cases' barriers by 1.2 kJ/mol (1.4%) on average, and by at most 4. The forces leave out the grid's response. Adding it, on a finer grid, moved 34 structures' free energies by 0.3 kJ/mol on average (0.4% of a typical barrier), and by at most 3.", "separate_reactants": {"about": "The zero of every level is the cluster alone at 1 mol/L, and the etchant together with its waters at 1 mol/L, each in the continuum. The etchant's waters are arranged as in a further search, for forms with fewer hydrogen bonds, whose softer vibrations lower the free energy. ", "cluster": {"centre": "Si2", "centre's_charge": 1.91, "centre's_neighbours": [{"atoms": "Si2–O5", "group": "O(Si), which leaves", "length_ang": 1.635, "bond_order": 0.7, "charge": -1.03, "hydrogen_bonds_accepted": 0}, {"atoms": "Si2–N1", "group": "NH₂", "length_ang": 1.692, "bond_order": 0.83, "charge": -1.07, "hydrogen_bonds_accepted": 0, "angle_from_the_leaving_atom": 117}, {"atoms": "Si2–O3", "group": "OH", "length_ang": 1.646, "bond_order": 0.73, "charge": -0.92, "hydrogen_bonds_accepted": 0, "angle_from_the_leaving_atom": 103}, {"atoms": "Si2–O4", "group": "OH", "length_ang": 1.642, "bond_order": 0.74, "charge": -0.92, "hydrogen_bonds_accepted": 0, "angle_from_the_leaving_atom": 107}], "highest_filled_eV": -10.074, "lowest_empty_eV": 0.682}, "etchant_with_its_waters": {"molecules": "HF₂⁻ + 3 H₂O", "highest_filled_eV": -11.33, "imaginary_modes_counted_as_real_per_cm": ["52i"]}}, "mechanism": "associative: the centre takes a new group, and the bond breaks afterwards", "lowest_path_found": [{"point": "the reactants' complex", "molecules": "Si₂H₈NO₃⁺ + 2 F⁻ + 3 H₂O", "free_energy_at_25_C_kJ_per_mol": {"ωB97M-V": 22.7, "PBE0-D3(BJ)": 10.8, "r²SCAN-D4": 3.9, "LC-ωPBE-D3(BJ)": 20.7, "CCSD(T)": 30.3, "ωB97M-V in C-PCM": 22.3}, "energy_without_thermal_terms_by_ωB97M-V_kJ_per_mol": -64.1, "centre": "Si2", "centre's_charge": 1.93, "centre's_neighbours": [{"atoms": "Si2–O5", "group": "O(Si), which leaves", "length_ang": 1.614, "bond_order": 0.75, "charge": -1.01, "hydrogen_bonds_accepted": 0}, {"atoms": "Si2–N1", "group": "NH₃", "length_ang": 1.812, "bond_order": 0.56, "charge": -0.84, "hydrogen_bonds_accepted": 0, "angle_from_the_leaving_atom": 105}, {"atoms": "Si2–O3", "group": "OH", "length_ang": 1.615, "bond_order": 0.81, "charge": -0.93, "hydrogen_bonds_accepted": 0, "angle_from_the_leaving_atom": 108}, {"atoms": "Si2–O4", "group": "OH", "length_ang": 1.603, "bond_order": 0.84, "charge": -0.95, "hydrogen_bonds_accepted": 0, "angle_from_the_leaving_atom": 115}]}, {"point": "saddle 1", "what": "Between the two ends of its descents, Si2–F7 forms.", "unstable_mode_per_cm": "176i", "that_mode_mostly_changes": ["Si2–F7"], "free_energy_at_25_C_kJ_per_mol": {"ωB97M-V": 47.8, "PBE0-D3(BJ)": 47.6, "r²SCAN-D4": 35.2, "LC-ωPBE-D3(BJ)": 51.6, "CCSD(T)": 56.5, "ωB97M-V in C-PCM": 52.5}, "energy_without_thermal_terms_by_ωB97M-V_kJ_per_mol": -46.3, "centre": "Si2", "centre's_charge": 1.91, "centre's_neighbours": [{"atoms": "Si2–O5", "group": "O(Si), which leaves", "length_ang": 1.64, "bond_order": 0.69, "charge": -1.02, "hydrogen_bonds_accepted": 0}, {"atoms": "Si2–N1", "group": "NH₃", "length_ang": 1.818, "bond_order": 0.56, "charge": -0.82, "hydrogen_bonds_accepted": 0, "angle_from_the_leaving_atom": 98}, {"atoms": "Si2–O3", "group": "OH", "length_ang": 1.622, "bond_order": 0.81, "charge": -0.91, "hydrogen_bonds_accepted": 0, "angle_from_the_leaving_atom": 102}, {"atoms": "Si2–O4", "group": "OH", "length_ang": 1.642, "bond_order": 0.75, "charge": -0.88, "hydrogen_bonds_accepted": 1, "angle_from_the_leaving_atom": 101}, {"atoms": "Si2–F7", "group": "F", "length_ang": 2.312, "bond_order": 0.18, "charge": -0.69, "hydrogen_bonds_accepted": 2, "angle_from_the_leaving_atom": 172}]}, {"point": "intermediate 1", "what": "an adduct", "molecules": "Si₂H₈NO₃F + F⁻ + 3 H₂O", "free_energy_at_25_C_kJ_per_mol": {"ωB97M-V": -18.9, "PBE0-D3(BJ)": -16.5, "r²SCAN-D4": -28.1, "LC-ωPBE-D3(BJ)": -13.4, "CCSD(T)": -15.4, "ωB97M-V in C-PCM": -16.6}, "energy_without_thermal_terms_by_ωB97M-V_kJ_per_mol": -113.8, "centre": "Si2", "centre's_charge": 1.89, "centre's_neighbours": [{"atoms": "Si2–O5", "group": "O(Si), which leaves", "length_ang": 1.668, "bond_order": 0.66, "charge": -1.03, "hydrogen_bonds_accepted": 0}, {"atoms": "Si2–N1", "group": "NH₃", "length_ang": 1.965, "bond_order": 0.43, "charge": -0.77, "hydrogen_bonds_accepted": 0, "angle_from_the_leaving_atom": 87}, {"atoms": "Si2–O3", "group": "OH", "length_ang": 1.683, "bond_order": 0.68, "charge": -0.9, "hydrogen_bonds_accepted": 1, "angle_from_the_leaving_atom": 119}, {"atoms": "Si2–O4", "group": "OH", "length_ang": 1.646, "bond_order": 0.76, "charge": -0.95, "hydrogen_bonds_accepted": 0, "angle_from_the_leaving_atom": 120}, {"atoms": "Si2–F8", "group": "F", "length_ang": 1.716, "bond_order": 0.5, "charge": -0.64, "hydrogen_bonds_accepted": 0, "angle_from_the_leaving_atom": 92}]}, {"point": "saddle 2", "what": "Between the two ends of its descents, Si2–F7 forms.", "unstable_mode_per_cm": "81i", "that_mode_mostly_changes": ["Si2–F7"], "free_energy_at_25_C_kJ_per_mol": {"ωB97M-V": 31.2, "PBE0-D3(BJ)": 40.2, "r²SCAN-D4": 22.9, "LC-ωPBE-D3(BJ)": 39.6, "CCSD(T)": 36.6, "ωB97M-V in C-PCM": 37.6}, "energy_without_thermal_terms_by_ωB97M-V_kJ_per_mol": -63.6, "centre": "Si2", "centre's_charge": 1.9, "centre's_neighbours": [{"atoms": "Si2–O5", "group": "O(Si), which leaves", "length_ang": 1.704, "bond_order": 0.61, "charge": -1.04, "hydrogen_bonds_accepted": 0}, {"atoms": "Si2–N1", "group": "NH₃", "length_ang": 1.926, "bond_order": 0.47, "charge": -0.77, "hydrogen_bonds_accepted": 0, "angle_from_the_leaving_atom": 87}, {"atoms": "Si2–O3", "group": "OH", "length_ang": 1.706, "bond_order": 0.66, "charge": -0.88, "hydrogen_bonds_accepted": 1, "angle_from_the_leaving_atom": 94}, {"atoms": "Si2–O4", "group": "OH", "length_ang": 1.673, "bond_order": 0.68, "charge": -0.94, "hydrogen_bonds_accepted": 0, "angle_from_the_leaving_atom": 101}, {"atoms": "Si2–F7", "group": "F", "length_ang": 2.704, "bond_order": 0.08, "charge": -0.69, "hydrogen_bonds_accepted": 2, "angle_from_the_leaving_atom": 79}, {"atoms": "Si2–F8", "group": "F", "length_ang": 1.688, "bond_order": 0.52, "charge": -0.62, "hydrogen_bonds_accepted": 0, "angle_from_the_leaving_atom": 162}]}, {"point": "intermediate 2", "what": "an adduct", "molecules": "Si₂H₈NO₃F₂⁻ + 3 H₂O", "free_energy_at_25_C_kJ_per_mol": {"ωB97M-V": -15.6, "PBE0-D3(BJ)": -4.9, "r²SCAN-D4": -21.9, "LC-ωPBE-D3(BJ)": -5.4, "CCSD(T)": -11.1, "ωB97M-V in C-PCM": -13.4}, "energy_without_thermal_terms_by_ωB97M-V_kJ_per_mol": -110.6, "centre": "Si2", "centre's_charge": 1.88, "centre's_neighbours": [{"atoms": "Si2–O5", "group": "O(Si), which leaves", "length_ang": 1.743, "bond_order": 0.57, "charge": -1.03, "hydrogen_bonds_accepted": 0}, {"atoms": "Si2–N1", "group": "NH₃", "length_ang": 2.004, "bond_order": 0.4, "charge": -0.75, "hydrogen_bonds_accepted": 0, "angle_from_the_leaving_atom": 176}, {"atoms": "Si2–O3", "group": "OH", "length_ang": 1.759, "bond_order": 0.56, "charge": -0.91, "hydrogen_bonds_accepted": 1, "angle_from_the_leaving_atom": 94}, {"atoms": "Si2–O4", "group": "OH", "length_ang": 1.759, "bond_order": 0.55, "charge": -0.9, "hydrogen_bonds_accepted": 1, "angle_from_the_leaving_atom": 95}, {"atoms": "Si2–F7", "group": "F", "length_ang": 1.723, "bond_order": 0.48, "charge": -0.65, "hydrogen_bonds_accepted": 0, "angle_from_the_leaving_atom": 92}, {"atoms": "Si2–F8", "group": "F", "length_ang": 1.73, "bond_order": 0.48, "charge": -0.66, "hydrogen_bonds_accepted": 0, "angle_from_the_leaving_atom": 92}]}, {"point": "saddle 3", "what": "Between the two ends of its descents, Si2–O5 breaks.", "unstable_mode_per_cm": "120i", "that_mode_mostly_changes": ["Si2–O5"], "free_energy_at_25_C_kJ_per_mol": {"ωB97M-V": 41.1, "PBE0-D3(BJ)": 47.1, "r²SCAN-D4": 28.2, "LC-ωPBE-D3(BJ)": 53.6, "CCSD(T)": 47.0, "ωB97M-V in C-PCM": 38.9}, "energy_without_thermal_terms_by_ωB97M-V_kJ_per_mol": -53.8, "centre": "Si2", "centre's_charge": 1.93, "centre's_neighbours": [{"atoms": "Si2–O5", "group": "O(Si), which leaves", "length_ang": 2.628, "bond_order": 0.12, "charge": -1.03, "hydrogen_bonds_accepted": 2}, {"atoms": "Si2–N1", "group": "NH₃", "length_ang": 1.94, "bond_order": 0.44, "charge": -0.77, "hydrogen_bonds_accepted": 0, "angle_from_the_leaving_atom": 88}, {"atoms": "Si2–O3", "group": "OH", "length_ang": 1.691, "bond_order": 0.67, "charge": -0.92, "hydrogen_bonds_accepted": 0, "angle_from_the_leaving_atom": 79}, {"atoms": "Si2–O4", "group": "OH", "length_ang": 1.681, "bond_order": 0.69, "charge": -0.94, "hydrogen_bonds_accepted": 0, "angle_from_the_leaving_atom": 77}, {"atoms": "Si2–F7", "group": "F", "length_ang": 1.691, "bond_order": 0.53, "charge": -0.63, "hydrogen_bonds_accepted": 0, "angle_from_the_leaving_atom": 84}, {"atoms": "Si2–F8", "group": "F", "length_ang": 1.658, "bond_order": 0.55, "charge": -0.63, "hydrogen_bonds_accepted": 0, "angle_from_the_leaving_atom": 178}]}, {"point": "the products' complex", "molecules": "SiH₅NO₂F₂ + SiH₃O⁻ + 3 H₂O", "free_energy_at_25_C_kJ_per_mol": {"ωB97M-V": -4.0, "PBE0-D3(BJ)": -6.3, "r²SCAN-D4": -18.7, "LC-ωPBE-D3(BJ)": 3.1, "CCSD(T)": -5.6, "ωB97M-V in C-PCM": -3.9}, "energy_without_thermal_terms_by_ωB97M-V_kJ_per_mol": -90.1, "centre": "Si2", "centre's_charge": 1.95, "centre's_neighbours": [{"atoms": "Si2–O5", "group": "O(Si), which leaves", "length_ang": 3.799, "bond_order": 0, "charge": -1.04, "hydrogen_bonds_accepted": 3}, {"atoms": "Si2–N1", "group": "NH₃", "length_ang": 1.944, "bond_order": 0.44, "charge": -0.78, "hydrogen_bonds_accepted": 0}, {"atoms": "Si2–O3", "group": "OH", "length_ang": 1.669, "bond_order": 0.71, "charge": -0.93, "hydrogen_bonds_accepted": 0}, {"atoms": "Si2–O4", "group": "OH", "length_ang": 1.642, "bond_order": 0.74, "charge": -0.91, "hydrogen_bonds_accepted": 1}, {"atoms": "Si2–F7", "group": "F", "length_ang": 1.648, "bond_order": 0.57, "charge": -0.61, "hydrogen_bonds_accepted": 0}, {"atoms": "Si2–F8", "group": "F", "length_ang": 1.697, "bond_order": 0.52, "charge": -0.65, "hydrogen_bonds_accepted": 0}]}], "another_path": {"mechanism": "associative: the centre takes a new group, and the bond breaks afterwards", "points": ["the reactants' complex", "saddle 1", "intermediate 1", {"point": "saddle 4", "what": "Between the two ends of its descents, H19 moves from O11 to F8 and H24 moves from N1 to O11.", "unstable_mode_per_cm": "653i", "that_mode_mostly_changes": ["N1–H24", "O11–H24"], "free_energy_at_25_C_kJ_per_mol": {"ωB97M-V": 41.3, "PBE0-D3(BJ)": 34.5, "r²SCAN-D4": 21.7, "LC-ωPBE-D3(BJ)": 41.6, "CCSD(T)": 49.7, "ωB97M-V in C-PCM": 42.5}, "energy_without_thermal_terms_by_ωB97M-V_kJ_per_mol": -42.5, "centre": "Si2", "centre's_charge": 1.87, "centre's_neighbours": [{"atoms": "Si2–O5", "group": "O(Si), which leaves", "length_ang": 1.748, "bond_order": 0.53, "charge": -1.02, "hydrogen_bonds_accepted": 1}, {"atoms": "Si2–N1", "group": "NH₂", "length_ang": 1.789, "bond_order": 0.63, "charge": -0.93, "hydrogen_bonds_accepted": 1, "angle_from_the_leaving_atom": 91}, {"atoms": "Si2–O3", "group": "OH", "length_ang": 1.676, "bond_order": 0.71, "charge": -0.9, "hydrogen_bonds_accepted": 0, "angle_from_the_leaving_atom": 92}, {"atoms": "Si2–O4", "group": "OH", "length_ang": 1.676, "bond_order": 0.71, "charge": -0.92, "hydrogen_bonds_accepted": 0, "angle_from_the_leaving_atom": 90}, {"atoms": "Si2–F7", "group": "F", "length_ang": 1.778, "bond_order": 0.44, "charge": -0.64, "hydrogen_bonds_accepted": 1, "angle_from_the_leaving_atom": 179}], "other_changing_bonds": [{"atoms": "N1–H24", "length_ang": 1.391, "bond_order": 0.35}, {"atoms": "F8–H19", "length_ang": 1.307, "bond_order": 0.28}, {"atoms": "O11–H19", "length_ang": 1.084, "bond_order": 0.56}, {"atoms": "O11–H24", "length_ang": 1.145, "bond_order": 0.5}]}, {"point": "intermediate 3", "what": "an adduct", "molecules": "Si₂H₇NO₃F⁻ + HF + 3 H₂O", "free_energy_at_25_C_kJ_per_mol": {"ωB97M-V": 34.6, "PBE0-D3(BJ)": 32.7, "r²SCAN-D4": 21.8, "LC-ωPBE-D3(BJ)": 39.3, "CCSD(T)": 40.0, "ωB97M-V in C-PCM": 34.2}, "energy_without_thermal_terms_by_ωB97M-V_kJ_per_mol": -52.1, "centre": "Si2", "centre's_charge": 1.86, "centre's_neighbours": [{"atoms": "Si2–O5", "group": "O(Si), which leaves", "length_ang": 1.755, "bond_order": 0.53, "charge": -1.02, "hydrogen_bonds_accepted": 1}, {"atoms": "Si2–N1", "group": "NH₂", "length_ang": 1.757, "bond_order": 0.7, "charge": -1.0, "hydrogen_bonds_accepted": 1, "angle_from_the_leaving_atom": 92}, {"atoms": "Si2–O3", "group": "OH", "length_ang": 1.682, "bond_order": 0.69, "charge": -0.91, "hydrogen_bonds_accepted": 0, "angle_from_the_leaving_atom": 91}, {"atoms": "Si2–O4", "group": "OH", "length_ang": 1.682, "bond_order": 0.7, "charge": -0.92, "hydrogen_bonds_accepted": 0, "angle_from_the_leaving_atom": 90}, {"atoms": "Si2–F7", "group": "F", "length_ang": 1.792, "bond_order": 0.43, "charge": -0.64, "hydrogen_bonds_accepted": 1, "angle_from_the_leaving_atom": 179}]}, {"point": "saddle 5", "what": "Between the two ends of its descents, Si2–O5 breaks and H25 moves from F7 to O5.", "unstable_mode_per_cm": "146i", "that_mode_mostly_changes": ["Si2–O5"], "free_energy_at_25_C_kJ_per_mol": {"ωB97M-V": 53.9, "PBE0-D3(BJ)": 54.9, "r²SCAN-D4": 45.2, "LC-ωPBE-D3(BJ)": 62.4, "CCSD(T)": 60.3, "ωB97M-V in C-PCM": 49.2}, "energy_without_thermal_terms_by_ωB97M-V_kJ_per_mol": -35.2, "centre": "Si2", "centre's_charge": 1.9, "centre's_neighbours": [{"atoms": "Si2–O5", "group": "OH(Si), which leaves", "length_ang": 2.234, "bond_order": 0.22, "charge": -0.89, "hydrogen_bonds_accepted": 0}, {"atoms": "Si2–N1", "group": "NH₂", "length_ang": 1.722, "bond_order": 0.77, "charge": -1.02, "hydrogen_bonds_accepted": 1, "angle_from_the_leaving_atom": 83}, {"atoms": "Si2–O3", "group": "OH", "length_ang": 1.645, "bond_order": 0.74, "charge": -0.91, "hydrogen_bonds_accepted": 1, "angle_from_the_leaving_atom": 85}, {"atoms": "Si2–O4", "group": "OH", "length_ang": 1.657, "bond_order": 0.72, "charge": -0.9, "hydrogen_bonds_accepted": 0, "angle_from_the_leaving_atom": 81}, {"atoms": "Si2–F8", "group": "F", "length_ang": 1.66, "bond_order": 0.55, "charge": -0.63, "hydrogen_bonds_accepted": 0, "angle_from_the_leaving_atom": 179}], "other_changing_bonds": [{"atoms": "O5–H25", "length_ang": 1.03, "bond_order": 0.64}, {"atoms": "F7–H25", "length_ang": 1.435, "bond_order": 0.19}]}, "the products' complex"]}, "a_third_path": {"mechanism": "associative: the centre takes a new group, and the bond breaks afterwards", "points": ["the reactants' complex", "saddle 1", "intermediate 1", "saddle 4", "intermediate 3", {"point": "saddle 6", "what": "Between the two ends of its descents, H25 moves from F7 to O5.", "unstable_mode_per_cm": "141i", "that_mode_mostly_changes": ["O5–H25", "F7–H25"], "free_energy_at_25_C_kJ_per_mol": {"ωB97M-V": 41.2, "PBE0-D3(BJ)": 42.6, "r²SCAN-D4": 29.7, "LC-ωPBE-D3(BJ)": 49.1, "CCSD(T)": 48.8, "ωB97M-V in C-PCM": 38.4}, "energy_without_thermal_terms_by_ωB97M-V_kJ_per_mol": -46.1, "note": "By ωB97M-V, with the thermal terms, it lies under a neighbouring minimum, and so is no barrier from that side.", "centre": "Si2", "centre's_charge": 1.87, "centre's_neighbours": [{"atoms": "Si2–O5", "group": "OH(Si), which leaves", "length_ang": 1.894, "bond_order": 0.4, "charge": -0.92, "hydrogen_bonds_accepted": 0}, {"atoms": "Si2–N1", "group": "NH₂", "length_ang": 1.74, "bond_order": 0.74, "charge": -1.02, "hydrogen_bonds_accepted": 1, "angle_from_the_leaving_atom": 89}, {"atoms": "Si2–O3", "group": "OH", "length_ang": 1.663, "bond_order": 0.72, "charge": -0.93, "hydrogen_bonds_accepted": 0, "angle_from_the_leaving_atom": 91}, {"atoms": "Si2–O4", "group": "OH", "length_ang": 1.68, "bond_order": 0.68, "charge": -0.9, "hydrogen_bonds_accepted": 0, "angle_from_the_leaving_atom": 85}, {"atoms": "Si2–F8", "group": "F", "length_ang": 1.714, "bond_order": 0.49, "charge": -0.66, "hydrogen_bonds_accepted": 0, "angle_from_the_leaving_atom": 177}], "other_changing_bonds": [{"atoms": "O5–H25", "length_ang": 1.201, "bond_order": 0.42}, {"atoms": "F7–H25", "length_ang": 1.15, "bond_order": 0.4}]}, {"point": "intermediate 4", "what": "an adduct", "molecules": "Si₂H₈NO₃F + F⁻ + 3 H₂O", "free_energy_at_25_C_kJ_per_mol": {"ωB97M-V": 47.1, "PBE0-D3(BJ)": 49.1, "r²SCAN-D4": 36.9, "LC-ωPBE-D3(BJ)": 54.4, "CCSD(T)": 54.1, "ωB97M-V in C-PCM": 44.6}, "energy_without_thermal_terms_by_ωB97M-V_kJ_per_mol": -44.8, "centre": "Si2", "centre's_charge": 1.87, "centre's_neighbours": [{"atoms": "Si2–O5", "group": "OH(Si), which leaves", "length_ang": 1.941, "bond_order": 0.36, "charge": -0.88, "hydrogen_bonds_accepted": 0}, {"atoms": "Si2–N1", "group": "NH₂", "length_ang": 1.735, "bond_order": 0.76, "charge": -1.02, "hydrogen_bonds_accepted": 1, "angle_from_the_leaving_atom": 87}, {"atoms": "Si2–O3", "group": "OH", "length_ang": 1.664, "bond_order": 0.71, "charge": -0.9, "hydrogen_bonds_accepted": 1, "angle_from_the_leaving_atom": 90}, {"atoms": "Si2–O4", "group": "OH", "length_ang": 1.672, "bond_order": 0.69, "charge": -0.9, "hydrogen_bonds_accepted": 0, "angle_from_the_leaving_atom": 84}, {"atoms": "Si2–F8", "group": "F", "length_ang": 1.698, "bond_order": 0.51, "charge": -0.65, "hydrogen_bonds_accepted": 0, "angle_from_the_leaving_atom": 178}]}, {"point": "saddle 7", "what": "Between the two ends of its descents, Si2–O5 breaks.", "unstable_mode_per_cm": "136i", "that_mode_mostly_changes": ["Si2–O5"], "free_energy_at_25_C_kJ_per_mol": {"ωB97M-V": 53.9, "PBE0-D3(BJ)": 57.0, "r²SCAN-D4": 45.1, "LC-ωPBE-D3(BJ)": 63.7, "CCSD(T)": 61.7, "ωB97M-V in C-PCM": 50.8}, "energy_without_thermal_terms_by_ωB97M-V_kJ_per_mol": -38.0, "centre": "Si2", "centre's_charge": 1.9, "centre's_neighbours": [{"atoms": "Si2–O5", "group": "OH(Si), which leaves", "length_ang": 2.304, "bond_order": 0.19, "charge": -0.89, "hydrogen_bonds_accepted": 0}, {"atoms": "Si2–N1", "group": "NH₂", "length_ang": 1.72, "bond_order": 0.78, "charge": -1.03, "hydrogen_bonds_accepted": 1, "angle_from_the_leaving_atom": 81}, {"atoms": "Si2–O3", "group": "OH", "length_ang": 1.638, "bond_order": 0.75, "charge": -0.91, "hydrogen_bonds_accepted": 1, "angle_from_the_leaving_atom": 86}, {"atoms": "Si2–O4", "group": "OH", "length_ang": 1.654, "bond_order": 0.72, "charge": -0.9, "hydrogen_bonds_accepted": 0, "angle_from_the_leaving_atom": 79}, {"atoms": "Si2–F8", "group": "F", "length_ang": 1.655, "bond_order": 0.56, "charge": -0.62, "hydrogen_bonds_accepted": 0, "angle_from_the_leaving_atom": 178}]}, "the products' complex"]}, "net_reaction": {"about": "That bond's reaction with the neutral reagent, between separate molecules in the continuum with no explicit water, each at 1 mol/L but for water, which is pure. Against eight measured equilibria, ωB97M-V's net reactions are 28 kJ/mol (109%) too favourable for the four in which HF replaces a borate's OH, and 6 (47%) off on average for the rest. Against the NBS tables (Wagman et al., J. Phys. Chem. Ref. Data 11, Suppl. 2, 1982), ωB97M-V in SMD hydrates a lone HF 14 kJ/mol (43%) too weakly, and a water 4 kJ/mol (16%) too strongly, which by itself makes the side with HF too high.", "smiles": "F + N[Si](O)(O)O[SiH3] >> N[Si](O)(O)F + O[SiH3]", "free_energy_at_25_C_kJ_per_mol": {"ωB97M-V": -33.1, "PBE0-D3(BJ)": -31.2, "r²SCAN-D4": -35.5, "LC-ωPBE-D3(BJ)": -30.6, "CCSD(T)": -31.0, "ωB97M-V in C-PCM": -29.8}, "energy_without_thermal_terms_by_ωB97M-V_kJ_per_mol": -26.9}, "starts_in_the_search": 9452, "series": ["Si–OSiH₃, with OH or NH₂ on the centre, in which what changes is the number of NH₂ groups on the centre", "Si(NH₂)(OH)₂–OSiH₃ with each etchant"], "structures_ang": {"the separate cluster": ["N 1.015 1.491 1.122", "Si -0.299 0.729 0.376", "O -1.072 -0.232 1.466", "O -1.220 1.950 -0.220", "O 0.027 -0.289 -0.861", "Si 0.320 -1.846 -1.307", "H 1.499 2.260 0.663", "H 1.644 0.965 1.724", "H -1.303 0.148 2.327", "H -1.840 1.751 -0.938", "H -0.870 -2.689 -1.037", "H 0.619 -1.855 -2.758", "H 1.481 -2.383 -0.555"], "the reactants' complex": ["N 0.056 1.008 -0.701", "Si 1.084 0.191 0.548", "O 1.490 1.301 1.650", "O 0.219 -1.014 1.154", "O 2.425 -0.261 -0.229", "Si 3.277 -1.370 -1.106", "F -2.018 1.923 0.618", "F -1.490 -2.203 -0.153", "O -0.762 -1.134 -2.402", "O -3.379 -0.363 0.434", "O -0.671 2.371 2.750", "H 0.550 1.767 -1.185", "H -0.814 1.425 -0.242", "H 0.731 1.718 2.159", "H -0.484 -1.541 0.610", "H 2.782 -2.733 -0.804", "H 3.106 -1.080 -2.548", "H 4.704 -1.252 -0.732", "H -0.267 0.331 -1.433", "H -1.537 -0.951 -2.952", "H -1.111 -1.623 -1.605", "H -2.875 0.483 0.514", "H -2.701 -1.044 0.217", "H -1.034 1.837 3.473", "H -1.281 2.213 1.966"], "saddle 1": ["N -0.277 0.957 -1.145", "Si 0.705 0.472 0.305", "O 1.248 1.742 1.155", "O 0.244 -0.925 1.035", "O 2.057 -0.017 -0.486", "Si 3.013 -1.244 -1.004", "F -1.355 1.021 1.200", "F -1.676 -1.014 -2.078", "O -0.360 -2.978 -0.933", "O -3.278 -0.432 -0.009", "O -0.678 3.010 2.649", "H 0.319 1.324 -1.896", "H -0.969 1.675 -0.908", "H 0.635 2.250 1.738", "H -0.587 -0.817 1.528", "H 2.593 -1.675 -2.359", "H 4.409 -0.750 -1.060", "H 2.936 -2.398 -0.076", "H -0.835 0.129 -1.563", "H -0.070 -2.490 -0.141", "H -0.879 -2.290 -1.427", "H -2.639 0.123 0.494", "H -2.760 -0.703 -0.805", "H -0.652 2.774 3.589", "H -1.144 2.254 2.197"], "intermediate 1": ["N -0.287 0.553 0.755", "Si 1.049 0.214 -0.644", "O 2.143 0.072 0.627", "O 0.238 -1.100 -1.214", "O 0.676 1.729 -1.232", "Si 1.190 2.631 -2.508", "F -1.998 -1.932 -0.239", "F 2.299 -0.002 -1.800", "O 1.566 -1.974 2.523", "O -3.049 0.422 -0.463", "O -1.179 -2.360 2.166", "H -0.385 -0.220 1.422", "H -1.227 0.725 0.367", "H 3.053 -0.085 0.335", "H -1.540 -2.205 1.245", "H 0.388 3.879 -2.507", "H 2.625 2.987 -2.382", "H 0.974 1.926 -3.796", "H -0.627 -1.399 -0.813", "H 1.799 -1.265 1.889", "H 0.598 -2.101 2.403", "H -2.746 -0.526 -0.378", "H -3.762 0.521 0.185", "H -1.767 -1.869 2.760", "H -0.032 1.381 1.299"], "saddle 2": ["N -0.570 -1.961 -0.962", "Si 0.799 -1.279 0.208", "O 1.656 0.015 0.917", "O 1.642 -2.693 0.505", "O -0.358 -1.337 1.458", "Si -1.642 -0.512 2.041", "F -0.918 0.650 -0.592", "F 1.593 -0.904 -1.233", "O 0.124 0.932 -2.970", "O 2.145 2.510 -0.153", "O -0.607 3.102 0.074", "H -1.174 -1.157 -1.182", "H -1.146 -2.680 -0.517", "H 1.379 0.199 1.825", "H -0.991 3.623 -0.646", "H -1.999 -1.143 3.340", "H -2.831 -0.612 1.158", "H -1.332 0.914 2.306", "H 1.370 -3.157 1.309", "H -0.315 0.871 -2.080", "H 0.899 0.362 -2.853", "H 2.034 1.591 0.185", "H 1.229 2.862 -0.121", "H -0.779 2.144 -0.176", "H -0.208 -2.339 -1.841"], "intermediate 2": ["N 1.357 0.898 -0.480", "Si 0.688 -0.625 0.638", "O 0.409 -1.542 -0.837", "O -0.917 0.083 0.516", "O 0.210 -1.933 1.685", "Si 0.012 -2.009 3.294", "F 1.009 0.416 1.973", "F 2.340 -1.139 0.667", "O -1.099 2.260 -2.748", "O -0.616 -0.486 -3.062", "O -1.393 2.640 0.023", "H 0.871 0.966 -1.377", "H 1.237 1.797 -0.007", "H 1.102 -2.196 -1.000", "H -1.244 1.678 0.260", "H 1.276 -1.800 4.054", "H -0.987 -1.032 3.811", "H -0.485 -3.371 3.638", "H -2.303 2.831 0.293", "H -0.936 1.293 -2.827", "H 0.050 -0.594 -3.757", "H -1.500 -0.450 -0.041", "H -0.209 -0.900 -2.248", "H -1.227 2.417 -1.785", "H 2.354 0.798 -0.683"], "saddle 3": ["N -0.777 -2.227 -0.450", "Si 1.031 -1.536 -0.584", "O 0.645 -1.206 -2.197", "O 0.957 -1.326 1.082", "O 0.032 0.884 -0.354", "Si -0.033 1.800 -1.679", "F 2.514 -0.734 -0.714", "F 1.653 -3.070 -0.685", "O -1.121 1.174 3.212", "O -2.147 0.124 0.800", "O 1.317 1.387 1.816", "H -1.433 -1.490 -0.146", "H -1.126 -2.615 -1.330", "H 1.338 -0.712 -2.655", "H -0.222 1.345 2.858", "H -0.202 3.252 -1.349", "H -1.178 1.452 -2.576", "H 1.201 1.722 -2.520", "H 1.988 2.077 1.712", "H -1.593 0.799 2.436", "H -2.902 0.586 0.408", "H 1.371 -0.512 1.417", "H -1.324 0.487 0.322", "H 0.845 1.304 0.918", "H -0.835 -2.966 0.256"], "the products' complex": ["N 0.949 0.945 1.685", "Si -0.617 1.854 0.978", "O 0.391 3.159 0.724", "O -0.890 0.681 -0.138", "O 0.530 -1.431 -0.546", "Si 0.107 -2.447 -1.727", "F -1.277 1.653 2.475", "F -1.991 2.721 0.487", "O -2.887 0.528 -1.974", "O 2.679 0.103 -0.625", "O 0.343 -1.977 2.030", "H 0.731 -0.005 2.025", "H 1.360 1.462 2.467", "H -0.056 3.936 0.357", "H -0.302 -0.139 -0.267", "H -1.143 -2.019 -2.432", "H -0.151 -3.832 -1.224", "H 1.160 -2.569 -2.781", "H 1.686 0.831 0.971", "H -2.688 -0.310 -2.418", "H -2.173 0.615 -1.294", "H 2.559 0.717 -1.364", "H 1.888 -0.513 -0.670", "H 0.385 -1.853 1.035", "H -0.595 -2.109 2.227"], "saddle 4": ["N 0.231 1.103 -0.907", "Si 0.668 0.554 0.738", "O 2.098 1.055 1.456", "O -0.443 -0.397 1.557", "O 1.436 -0.877 0.094", "Si 2.991 -1.384 0.040", "F -0.143 2.007 1.366", "F -3.620 0.235 -0.404", "O -0.407 -2.533 -1.093", "O -2.894 2.340 1.021", "O -1.722 -0.263 -1.768", "H 0.950 0.899 -1.605", "H -0.004 2.094 -0.976", "H 2.030 1.898 1.926", "H -1.110 0.112 2.038", "H 3.018 -2.644 -0.747", "H 3.879 -0.400 -0.633", "H 3.543 -1.671 1.389", "H -2.589 -0.064 -1.149", "H -0.832 -3.065 -0.403", "H 0.277 -1.998 -0.619", "H -1.929 2.250 1.139", "H -3.161 1.544 0.494", "H -0.863 0.388 -1.381", "H -1.404 -1.184 -1.574"], "intermediate 3": ["N 0.325 1.150 -0.897", "Si 0.675 0.563 0.722", "O 2.074 1.004 1.546", "O -0.470 -0.386 1.508", "O 1.448 -0.884 0.098", "Si 3.009 -1.364 0.029", "F -0.138 2.023 1.368", "F -3.652 0.167 -0.422", "O -0.376 -2.551 -1.077", "O -2.842 2.410 1.001", "O -1.777 -0.322 -1.786", "H 0.994 0.881 -1.617", "H 0.115 2.143 -0.985", "H 1.995 1.840 2.027", "H -1.139 0.131 1.976", "H 3.061 -2.597 -0.800", "H 3.884 -0.344 -0.608", "H 3.567 -1.689 1.367", "H -2.806 -0.077 -1.036", "H -0.791 -3.078 -0.377", "H 0.298 -1.995 -0.610", "H -1.879 2.291 1.121", "H -3.131 1.613 0.510", "H -1.028 0.294 -1.473", "H -1.415 -1.223 -1.583"], "saddle 5": ["N -0.242 1.460 -0.983", "Si 1.079 1.148 0.075", "O 1.686 -0.381 0.141", "O 1.338 2.093 1.411", "O -0.531 0.347 1.399", "Si -1.194 1.133 2.706", "F -0.055 -2.041 1.174", "F 2.271 1.772 -0.899", "O 2.086 -1.452 -2.456", "O -0.645 -0.825 -2.695", "O -1.430 -2.806 -0.908", "H -0.092 2.197 -1.672", "H -1.175 1.535 -0.586", "H 1.127 -1.101 0.531", "H 2.006 2.786 1.296", "H -0.254 1.209 3.849", "H -2.399 0.378 3.133", "H -1.583 2.491 2.270", "H 2.123 -1.113 -1.538", "H -0.932 -2.543 -0.086", "H 1.144 -1.291 -2.692", "H -0.981 -1.523 -2.084", "H -0.524 -0.032 -2.115", "H -2.366 -2.760 -0.663", "H -0.457 -0.680 1.394"], "saddle 6": ["N -0.009 1.869 -0.892", "Si 1.109 1.101 0.199", "O 1.587 -0.465 -0.093", "O 1.622 1.822 1.627", "O -0.370 0.507 1.221", "Si -0.534 0.647 2.874", "F -2.061 -0.757 0.187", "F 2.461 1.694 -0.673", "O 0.232 -2.474 -2.706", "O -1.248 -0.191 -2.395", "O -0.130 -2.722 0.073", "H 0.376 2.587 -1.503", "H -0.902 2.178 -0.515", "H 0.973 -1.190 0.143", "H 2.471 2.281 1.561", "H -1.786 -0.082 3.201", "H -0.690 2.055 3.302", "H 0.584 0.005 3.600", "H 1.161 -2.248 -2.860", "H -0.936 -2.172 0.151", "H -0.241 -1.603 -2.670", "H -1.730 -0.508 -1.604", "H -0.720 0.558 -2.008", "H 0.020 -2.774 -0.898", "H -1.239 -0.118 0.677"], "intermediate 4": ["N -0.105 1.803 -0.934", "Si 0.969 1.060 0.209", "O 1.550 -0.473 -0.071", "O 1.257 1.718 1.718", "O -0.603 0.309 1.064", "Si -1.059 0.509 2.665", "F -1.920 -1.223 -0.203", "F 2.348 1.754 -0.499", "O 1.516 -1.270 -2.769", "O -1.116 -0.275 -2.612", "O 0.103 -2.780 0.479", "H 0.282 2.564 -1.488", "H -1.042 2.044 -0.618", "H 1.028 -1.253 0.227", "H 2.047 2.275 1.777", "H -2.313 -0.271 2.802", "H -1.336 1.929 2.966", "H -0.046 -0.042 3.590", "H 1.705 -1.001 -1.845", "H -0.735 -2.359 0.168", "H 0.572 -1.013 -2.862", "H -1.503 -0.758 -1.847", "H -0.726 0.516 -2.160", "H 0.353 -3.398 -0.225", "H -1.224 -0.366 0.469"], "saddle 7": ["N 0.051 1.853 -1.025", "Si 1.155 1.131 0.078", "O 1.547 -0.450 -0.102", "O 1.263 1.717 1.621", "O -0.818 0.363 0.987", "Si -1.112 0.329 2.620", "F -2.017 -1.293 -0.425", "F 2.554 1.744 -0.559", "O 1.517 -1.356 -2.811", "O -1.050 -0.244 -2.665", "O 0.047 -2.653 0.358", "H 0.426 2.619 -1.583", "H -0.873 2.096 -0.674", "H 0.953 -1.190 0.184", "H 2.089 2.171 1.843", "H -2.371 -0.433 2.828", "H -1.288 1.703 3.140", "H -0.022 -0.353 3.358", "H 1.735 -1.084 -1.897", "H -0.095 -2.905 1.282", "H 0.584 -1.051 -2.893", "H -1.473 -0.712 -1.902", "H -0.638 0.538 -2.221", "H -0.815 -2.252 0.060", "H -1.348 -0.289 0.397"]}, "run_times": ["search by a learned potential (OrbMol-v2) plus a model of solvation (25 atoms): 814 s on 32 vCPUs (AMD EPYC).", "convergence of saddles, with the descents to their ends, by B3LYP-D4 in C-PCM water, in PySCF, 7 runs (25 atoms): 311 to 813 s each on 8 vCPUs (AMD EPYC, Intel Xeon).", "relaxation of the lowest candidates by B3LYP-D4 in C-PCM water, in PySCF, 6 runs (25 atoms): 234 to 391 s each on 8 vCPUs (AMD EPYC).", "vibrations by B3LYP-D4 in C-PCM water, in PySCF, 13 runs (25 atoms): 591 to 953 s each on 16 vCPUs (AMD EPYC, Intel Xeon).", "def2-TZVPD single points in PySCF, in four functionals in SMD water, and in ωB97M-V also in C-PCM and a vacuum, 18 runs (2 to 25 atoms): 11 to 1,012 s each on 4 vCPUs (AMD EPYC, Intel Xeon).", "search by a learned potential (OrbMol-v2) plus a model of solvation, 2 runs (12 to 13 atoms): 108 to 333 s each on 16 vCPUs (AMD EPYC).", "relaxation of the lowest candidates by B3LYP-D4 in C-PCM water, in PySCF, 5 runs (2 to 13 atoms): 12 to 188 s each on 4 vCPUs (AMD EPYC).", "vibrations by B3LYP-D4 in C-PCM water, in PySCF, 5 runs (2 to 13 atoms): 7 to 245 s each on 4 vCPUs (AMD EPYC).", "search by a learned potential (OrbMol-v2) plus a model of solvation, 3 runs (2 to 9 atoms): 11 to 216 s each on 4 vCPUs (AMD EPYC)."]}